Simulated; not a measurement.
{"formula": "CsPdH2", "space_group": "Cmcm", "property": "optical response and colour of a metal", "method": {"name": "r²SCAN", "program": "dft", "known_error": "In our tests on 21 metals, its reflectance near 633 nm missed the measured one by 4 percentage points in the median, but by 19 to 28 in copper, TiN and AuAl₂, and in an earlier test by 38 in VN."}, "notes": ["The spectrum is that of independent particles, without local fields or spin–orbit coupling. The free electrons' damping isn't calculated, but taken as 0.1 eV. The transitions between bands are smeared by 0.1 eV, and their lifetimes, which would smooth peaks and dips, are left out.", "A reflectance is a flat surface's at normal incidence, and the colour is that of its mirror reflection in daylight. They and ε are means over polarisations. The film is free-standing and has that mean ε, and the sunlight is AM1.5G. The sphere is far smaller than the wavelength, and a value for a range is a mean over photon energy. The dip is the lowest clear local minimum from 390 to 750 nm, and its place is only rough.", "The lowest plasmon is taken as the first energy at which ε₁ rises through zero with an ε₂ under 2, or under 5 if that zero is sharp. The strongest peak of energy loss can lie far higher."], "caution": "Some of these results are doubtful; see the notes after them.", "values": {"unscreened_plasma_energy_of_free_electrons_eV": 2.57, "least_unscreened_plasma_energy_over_polarisations_eV": 0.51, "polarisation_of_plasmon_and_onset": "along c", "lowest_plasmon_eV": 1.88, "interband_onset_eV": 1.97, "width_of_clear_window_above_plasmon_eV": 0.08, "reflectance_percent": {"450 nm": 15, "550 nm": 15, "633 nm": 12, "650 nm": 14}, "permittivity_at_633_nm": {"ε1": 3.4, "ε2": 0.93}, "dip_in_reflectance": {"wavelength_nm": 630, "reflectance_percent": 12}, "interband_ε2": {"0.5 eV": 0.01, "0.75 eV": 0.01, "1 eV": 0.01, "1.25 eV": 0.07, "1.5 eV": 0.03, "2 eV": 0.98, "3 eV": 2.3, "5 eV": 1.5}, "colour_CIELAB": {"L*": 45, "a*": -1, "b*": -1, "C*": 1}, "sunlight_absorbed_by_an_opaque_piece_percent": 72, "daylight_through_a_10_nm_film_percent": 86, "width_of_hyperbolic_range_eV": 1.54, "absorption_of_a_small_sphere_in_water_um2_per_um3": {"400 to 700 nm": 9.5, "700 to 1350 nm": 16}, "mean_interband_ε2_from_800_to_2500_nm": 0.03}, "structure": {"cell": {"a": 5.743, "b": 11.393, "c": 5.45}, "sites": [["Cs", "4c", 0, 0.1521, 0.25], ["Pd", "4c", 0, 0.4937, 0.25], ["H", "8f", 0, 0.4014, 0.5044]], "relaxed_in": "r²SCAN", "starting_structure": "a calculated one from the Alexandria database"}, "ground_state": {"method": "r²SCAN", "program": "dft", "energy_above_hull_meV_per_atom": 0, "magnetic_order": "none"}, "notes_on_the_results": {"notes": ["The free electrons' plasma energy is 2.57 eV (0.8 along a, 0.5 along b and 4.4 along c). The plasmon is given for light polarised along c, where the crystal conducts best. With the transitions between bands, the lowest plasmon lies at 1.88 eV, where that polarisation's ε₁ rises through zero and ε₂, with the free electrons' part, is 0.60. By axis, the lowest plasmons are: 0.36 eV along a, 0.22 eV along b and 1.88 eV along c.", "Up to 8 eV, the mean ε₂ of the transitions between bands has local peaks of 3.2 at 3.4 eV, 3.1 at 4.4 eV and 3.4 at 6.7 eV. For light polarised along c, the ε₂ of the transitions between bands first reaches 1 at 1.97 eV. It stays under 1 from the plasmon up to 1.97 eV, which is a clear window of 0.08 eV, less than the transitions are smeared by.", "At 633 nm, depending on the polarisation, it reflects 14% along a, 15% along b and 7% along c, a contrast of 8 points.", "Between 0.5 and 5 eV, a small sphere of it in water absorbs with its most prominent peak at 1.55 eV, where its cross-section for each volume is 109 μm² per μm³ and ε is −3.6 + 0.51i for the polarisation that absorbs most. The sphere's plasmon needs ε₁ near −3.5 and a small ε₂.", "From 0.3 eV, the lowest energy that is looked at, to 1.84 eV the crystal is hyperbolic: ε₁ is negative for one polarisation and positive for another, and in both larger in size than ε₂. The loss matters least at 1.22 eV, where ε is 4.0 + 0.05i along a, 4.5 + 0.20i along b and −8.6 + 1.0i along c. Its upper end is set by the negative ε₁, and just beyond it ε is −0.39 + 0.47i along c.", "Its free electrons move almost only along one direction. Such a metal often opens a gap by a Peierls distortion, which needs a larger cell or less symmetry than the relaxation allows."]}, "run_times": {"this_property": ["r²SCAN single point with independent-particle optics (8 atoms, 320 k-points, 160-point k-mesh for the optics, 91 bands, k·p interpolation between the k-points): 72 s on 4 vCPUs (Intel Xeon)."]}}